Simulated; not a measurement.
{"formula": "Na2PbHgCl6", "space_group": "R3", "property": "orbital make-up of the electronic states", "method": {"name": "r²SCAN+rVV10, with Löwdin's projections of the states", "program": "our DFT code", "known_error": "In our tests on 61 crystals, our DFT code and VASP agreed within 0.05 eV on a centre and 1 point on a share nine times in ten, but another choice of orbitals often changes a share by 10 to 60% of itself, and typically moves a centre by 0.1 eV, or by 0.3 for an early metal's d and 0.7 for a metal's p."}, "notes": ["Our DFT code projects the states on free atoms' orbitals, made orthogonal by Löwdin's method, and our own script averages over energy, so counts and shares are approximate.", "A shell's centre is the mean energy of the middle 80% of its filled states, over all its element's atoms, and its marks are the means around their 10% and 90% points. Its count includes its share of the bonds, so a formally empty shell has one too.", "Energies are from the valence-band top, and states are counted down to −17 eV. A shell may have gaps between its marks, so its centre is a mean and needn't be a level. Weight in a distant band can pull a mark far out, and the centre too.", "The shares of the highest filled and the lowest empty state are means over any states that are degenerate with them. Those within 0.3 eV can differ, since a flatter band nearby can outweigh that state.", "These states are calculated without spin–orbit coupling, which would split Hg 5d and Pb 6p.", "The remaining notes are on the crystal's structure and ground state.", "Without spin–orbit coupling, the gap in r²SCAN+rVV10 of a halide of Tl or Pb is typically about 10% too narrow.", "With spin–orbit coupling a gap in r²SCAN+rVV10 is usually too narrow, so it needn't be nearer the real one than the gap without."], "caution": "Some of these results are doubtful; see the notes after them.", "values": {"filled_shells": {"Pb 6s": {"electrons_per_atom": 2.0, "centre_eV": -5.93, "lower_mark_eV": -7.6, "upper_mark_eV": -0.3}, "Pb 6p": {"electrons_per_atom": 1.2, "centre_eV": null, "lower_mark_eV": null, "upper_mark_eV": -1.7}, "Hg 5d": {"electrons_per_atom": 10.0, "centre_eV": -5.41, "lower_mark_eV": -5.7, "upper_mark_eV": -3.7}, "Cl 3p": {"electrons_per_atom": 5.6, "centre_eV": -1.81, "lower_mark_eV": -3.6, "upper_mark_eV": -0.8}}, "shares_within_0.3_eV_of_the_valence_band_top_percent": {"Cl 3p": 78, "Pb 6s": 16, "Hg 5d": 4, "the rest": 1}, "shares_within_0.3_eV_of_the_conduction_band_bottom_percent": {"Cl 3p": 28, "Pb 6p": 12, "the rest": 59}, "shares_of_the_highest_filled_state_percent": {"Cl 3p": 77, "Pb 6s": 16, "Hg 5d": 6, "the rest": 1}, "shares_of_the_lowest_empty_state_percent": {"Cl 3p": 26, "Pb 6p": 17, "the rest": 57}}, "structure": {"cell": {"a": 6.968, "c": 18.745}, "sites": [["Na", "3a", 0, 0, 0], ["Na", "3a", 0, 0, 0.4965], ["Pb", "3a", 0, 0, 0.1998], ["Hg", "3a", 0, 0, 0.6969], ["Cl", "9b", 0.0144, 0.7112, 0.5991], ["Cl", "9b", 0.0215, 0.345, 0.7614]], "relaxed_in": "r²SCAN+rVV10", "starting_structure": "a calculated one from the Alexandria database"}, "ground_state": {"method": "r²SCAN+rVV10", "program": "our DFT code", "energy_above_hull_meV_per_atom": 44, "magnetic_order": "none"}, "notes_on_the_results": {"notes": ["Part of Pb 6p lies far down, among the s bands, which pull its lower mark down to −14.2 eV, and can pull its centre too, which comes out at −4.40 eV, so neither is given as a value.", "The rest of the states lies in shells that aren't named, such as most elements' outer s, or in no orbital, as between the atoms. At the conduction-band bottom it is so large that the named shells are a poor description. Most metals' empty p shells aren't projected on, so their neighbours' counts and shares take in part of that weight."]}, "run_times": {"this_property": ["Our DFT code, r²SCAN+rVV10 single point with density of states (10 atoms, 5×5×5 k-mesh, 10×10×10 k-mesh for the density of states): 44 s on 16 vCPUs (Intel Xeon)."]}}